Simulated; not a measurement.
{"formula": "CoAlF5", "space_group": "C2/m", "property": "band gap and magnetic moments under pressure", "method": {"name": "r²SCAN+U (U = 2.3 eV on Co), from cells of slightly less and more volume with the shape and atoms relaxed, at 0 K", "program": "dft", "known_error": "In our tests of r²SCAN on nine mostly stiff crystals without moments, the gap's dE/d ln V was on average 1.0 eV from the measured one and its dE/dP 7 meV per GPa, though a soft crystal's error per GPa can be many times that, and those tests say nothing of a magnet's slopes."}, "notes": ["The remaining notes are on the crystal's structure and ground state.", "The crystal's structure is within 0.1 Å of space group Immm.", "In our tests on five chlorides and bromides, the gap in r²SCAN with a U was up to 1.5 eV too narrow. We have tested no fluoride, whose gap may be several eV too narrow.", "r²SCAN+U can choose the wrong magnetic order, or give one to a crystal that really has none.", "With a U, an order of the d orbitals can distort a crystal far more than it really does."], "caution": "Some of these results are doubtful; see the notes after them.", "values": {"gap_slope_with_pressure_meV_per_GPa": -10.8, "gap_slope_with_log_volume_eV": 1.21, "least_direct_gap_slope_with_log_volume_eV": 1.17, "log_moment_slope_with_log_volume": 0.03, "hydrostatic_bulk_modulus_GPa": 112}, "structure": {"cell": {"a": 8.196, "b": 6.183, "c": 3.532, "beta": 114.7}, "sites": [["Co", "2a", 0, 0, 0], ["Al", "2d", 0, 0.5, 0.5], ["F", "2b", 0, 0.5, 0], ["F", "4h", 0, 0.2049, 0.5], ["F", "4i", 0.2604, 0, 0.2678]], "relaxed_in": "r²SCAN+U (U = 2.3 eV on Co)", "starting_structure": "a calculated one from the Materials Project"}, "ground_state": {"method": "r²SCAN+U", "program": "dft", "energy_above_hull_meV_per_atom": 54, "band_gap_eV": 3.97, "magnetic_order": "antiferromagnetic"}, "notes_on_the_results": {"notes": ["With 2% less and more volume (steps of 0.02 in ln V), and the shape and atoms relaxed, in the same magnetic order, the pressure changes by +2.35 and −2.14 GPa, which is a bulk modulus of 112 GPa. Each 1% of volume changes a by 0.26%, b by 0.50% and c by 0.26%, and the angles too.", "The r²SCAN+U gap changes by −25 meV when squeezed and by +24 meV when stretched, so dE/d ln V is 1.21 eV and dE/dP is −10.8 meV per GPa.", "The least direct gap changes by −24 meV when squeezed and by +23 meV when stretched, so its dE/d ln V is 1.17 eV and its dE/dP is −10.4 meV per GPa.", "The integral of the spin density's size, which is 0.43 μB per atom, changes by −0.05% when squeezed and by +0.05% when stretched, so d ln m/d ln V is 0.03.", "A small strain leads to a lower energy, so the structure may be unstable, and these results are for it with its symmetry kept.", "The remaining notes are on the crystal's structure and ground state.", "The crystal's relaxation began in space group Immm with 7 atoms in the primitive cell, and didn't keep that symmetry.", "Another structure of this formula, one built by analogy in space group Cmcm, lies 14 meV per atom below the crystal."]}, "run_times": {"this_property": ["r²SCAN+U relaxation in a fixed cell, 7 runs (14 atoms, 240 k-points, spin-polarised): from 14 s (1 step) to 21 s (4 steps) on 16 vCPUs (AMD EPYC), summing to 2.0 min.", "r²SCAN+U single point with band energies, 3 runs (14 atoms, 240 k-points, bands at 42 k-points, spin-polarised): 14 to 18 s each on 16 vCPUs (AMD EPYC), summing to 50 s.", "Together these used 46 vCPU-minutes."]}}